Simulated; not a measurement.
{"material": "HfO2 with Al on 12.5% of the cation sites and compensating vacancies on 3.12% of the O sites, with the dopants filling adjacent cation planes in turn, normal to the polar phase's b axis, stress-free", "wanted": "its permittivity, stiffness and piezoelectric constants", "series": ["HfO2 with 4 Al on cation sites and 2 anion vacancies, in a cell of 32 formula units, stress-free: the dopants' arrangement changes", "HfO2 with 2n Al on cation sites and n anion vacancies, in a cell of 32 formula units, with the dopants filling adjacent cation planes in turn, normal to the polar phase's b axis, stress-free: the number n changes", "HfO2 with 4 X on cation sites and 2 anion vacancies, in a cell of 32 formula units, with the dopants filling adjacent cation planes in turn, normal to the polar phase's b axis, stress-free: the element X changes"], "method": "Plane-wave PAW DFT in our DFT code, at 0 K, in a neutral periodic cell of 32 formula units, Hf28Al4O62, with a smooth cutoff centred at 570 eV (510 in HSE06). Structures were searched with the learned potential PET-MAD, and relaxed on the forces of r²SCAN+rVV10. Vacancies and guest anions are on the lowest sites that a search of each stress-free phase found. The search for the tetragonal phase leans against forms in which Hf and Zr lose their eighth bond, so such a form can lie lower. The cell's edges are relaxed and its angles held, but for the monoclinic one. Values in r²SCAN, PBEsol, LDA and HSE06 are each relaxed again in that functional, on its own lattice. Gaps are between the last filled and the first empty level on four k-points that include Γ, after a search for lower electronic states. Optical permittivities and Born charges are by perturbation theory, on k-points that our DFT code refines. The ions' harmonic response, the stiffness and the Berry phases are by finite differences on the k-point (¼, ¼, ¼), and in HSE06 on those four points.", "definitions": "Permittivities are relative and at fixed strain, stiffnesses are at fixed field, and piezoelectric constants are the proper ones. All are those of one domain, with no part from moving walls, hopping defects or a change of phase. Axes 1, 2 and 3 are x, y and z, which lie along or near each cell's a, b and c. In the polar phase a is the long axis, and c points along the polarisation as counted from the fluorite structure. The tetragonal phase has a cell like the fluorite's, and its fourfold axis is that of its largest shift, which is usually a. d33f is along c, with the plane across it clamped. A mean is a third of the trace. The effective polar frequency is that at which one vibration with all the Born charges' strength would give the ions' part of the permittivity. The shifts are means along axis 3, for a field or a strain along it, and linearity is tested only there. Coordinations are Hoppe's effective ones.", "known_errors": ["Mean errors of r²SCAN+rVV10 against measurements at room temperature, with marks that were set beforehand: monoclinic and polar fluorites' static permittivity, 17% on 4 values (mark 25%); bulk yttria-stabilised zirconia's static permittivity, 21% on 4 values (mark 20%) and 44% on 1 change with doping, which misses; doped tetragonal and cubic films' static permittivity, 41% on 6 values (mark 25%), which misses; yttria-stabilised zirconia's optical permittivity, 9% on 1 value (mark 10%).", "For HfO2 and its alloys alone, the sizes were off by these amounts: static permittivity −31 to +145% (8 values).", "For ZrO2 and its alloys alone, the sizes were off by these amounts: static permittivity −11 to +27% (6 values); optical permittivity +9% (1 value).", "Laboratories differ by up to about half on these permittivities. Stiffnesses, piezoelectric constants, strained films and uncompensated vacancies weren't checked against measurements.", "Against denser k-meshes, in one or two doped cells, the semilocal permittivities, stiffnesses and e33 moved by 0.2% at most, and the shears' e by under 2%, but the one k-point splits tetragonal HfO2's two equal principal values by up to 6%.", "In 16 polar cells VASP, along our DFT code's patterns of shifts, differed on average by 2.9% in the ions' part of ε33, 3.7% in e33 and 0.6% in C33.", "In 3 doped hafnias, the standard deviation between two or three quasi-random arrangements was 0 to 2% in the monoclinic phase's mean static permittivity, 1 to 5% in the polar one's, 18 to 39% in the tetragonal one's and 7 to 43% in e33.", "In 5 doped zirconias, the standard deviation between two or three quasi-random arrangements was 0 to 1% in the monoclinic phase's mean static permittivity, 1 to 10% in the polar one's, 2 to 7% in the tetragonal one's and 3 to 32% in e33."], "doubts": ["Some of these results are doubtful; see the notes after them."], "phases": {"polar orthorhombic (Pca2₁)": {"mean_static_permittivity": {"r²SCAN+rVV10": 21.7, "r²SCAN": 22.7, "PBEsol": 23.2, "LDA": 21.1, "HSE06": 22.6}, "static_permittivity_11_22_33": {"r²SCAN+rVV10": [20.6, 20.6, 24.0], "r²SCAN": [21.3, 21.2, 25.4], "PBEsol": [21.9, 22.3, 25.4], "LDA": [19.5, 21.0, 22.8], "HSE06": [20.7, 20.4, 26.6]}, "mean_optical_permittivity": {"r²SCAN+rVV10": 4.52, "r²SCAN": 4.49, "PBEsol": 4.9, "LDA": 4.92, "HSE06": 4.23}, "e33_C_per_m2": {"r²SCAN+rVV10": -1.45, "r²SCAN": -1.43, "PBEsol": -1.43, "LDA": -1.47, "HSE06": -1.62}, "e31_C_per_m2": {"r²SCAN+rVV10": -1.37, "r²SCAN": -1.66, "PBEsol": -1.33, "LDA": -1.08, "HSE06": -1.84}, "e32_C_per_m2": {"r²SCAN+rVV10": -1.25, "r²SCAN": -1.29, "PBEsol": -1.24, "LDA": -1.18, "HSE06": -1.27}, "e15_C_per_m2": {"r²SCAN+rVV10": -0.33, "r²SCAN": -0.41, "PBEsol": -0.33, "LDA": -0.17, "HSE06": -0.63}, "e24_C_per_m2": {"r²SCAN+rVV10": 0.46, "r²SCAN": 0.45, "PBEsol": 0.5, "LDA": 0.54, "HSE06": 0.4}, "d33_pm_per_V": {"r²SCAN+rVV10": -2.8, "r²SCAN": -2.5, "PBEsol": -2.9, "LDA": -3.1, "HSE06": -3.2}, "d31_pm_per_V": {"r²SCAN+rVV10": -2.3, "r²SCAN": -3.6, "PBEsol": -2.3, "LDA": -1.2, "HSE06": -4.3}, "d32_pm_per_V": {"r²SCAN+rVV10": -1.5, "r²SCAN": -1.3, "PBEsol": -1.6, "LDA": -1.6, "HSE06": -0.7}, "d15_pm_per_V": {"r²SCAN+rVV10": -4.4, "r²SCAN": -6.5, "PBEsol": -4.9, "LDA": -1.9, "HSE06": -11.5}, "d24_pm_per_V": {"r²SCAN+rVV10": 5.0, "r²SCAN": 4.8, "PBEsol": 5.8, "LDA": 5.9, "HSE06": 4.4}, "d33f_pm_per_V": {"r²SCAN+rVV10": -4.02, "r²SCAN": -3.97, "PBEsol": -4.18, "LDA": -4.12, "HSE06": -4.49}, "C11_C22_C33_GPa": {"r²SCAN+rVV10": [356, 378, 362], "r²SCAN": [333, 375, 361], "PBEsol": [337, 358, 344], "LDA": [379, 379, 360], "HSE06": [325, 379, 362]}, "C23_C13_C12_GPa": {"r²SCAN+rVV10": [122, 105, 137], "r²SCAN": [120, 95, 128], "PBEsol": [117, 102, 131], "LDA": [128, 120, 152], "HSE06": [119, 89, 124]}, "C44_C55_C66_GPa": {"r²SCAN+rVV10": [94, 78, 115], "r²SCAN": [92, 69, 105], "PBEsol": [86, 70, 108], "LDA": [91, 83, 124], "HSE06": [93, 63, 103]}, "Hill_bulk_and_shear_moduli_GPa": {"r²SCAN+rVV10": [202, 104], "r²SCAN": [194, 99], "PBEsol": [193, 97], "LDA": [213, 106], "HSE06": [191, 97]}, "gap_eV": {"r²SCAN+rVV10": 4.45, "r²SCAN": 4.54, "PBEsol": 4.0, "LDA": 3.95, "HSE06": 5.68}, "lattice_constants_A": {"r²SCAN+rVV10": [5.212, 4.959, 5.036], "r²SCAN": [5.231, 4.971, 5.053], "PBEsol": [5.21, 4.962, 5.035], "LDA": [5.162, 4.921, 4.989], "HSE06": [5.229, 4.974, 5.056]}, "what_explains_them_in_r²SCAN+rVV10": {"volume_per_cation_site_A3": 32.54, "density_g_per_cm3": 9.724, "by_element": {"Al": {"coordination": 4.9, "bond_A": 1.866, "bader_charge_e": 2.59, "mean_born_charge_e": 3.29, "shift_against_O_pm_per_MV_per_cm": 0.4, "shift_against_O_pm_per_percent_of_strain": -1.2}, "Hf": {"coordination": 6.6, "bond_A": 2.121, "bader_charge_e": 2.73, "mean_born_charge_e": 5.11, "shift_against_O_pm_per_MV_per_cm": 0.85, "shift_against_O_pm_per_percent_of_strain": -0.98}, "O": {"coordination": 3.2, "bond_A": 2.079, "bader_charge_e": -1.4, "mean_born_charge_e": -2.52}}, "largest_shear_stress_that_the_held_shape_leaves_GPa": 3.3, "anions'_mean_polar_shift_A": 0.238, "vacancies'_and_guest_anions'_sites": [{"what": "anion vacancy", "bonded_sites": ["Al", "Al", "Hf", "Hf"], "nearest_dopant_A": 2.1, "nearest_vacancy_A": 2.5}, {"what": "anion vacancy", "bonded_sites": ["Al", "Al", "Hf"], "nearest_dopant_A": 2.1, "nearest_vacancy_A": 2.5}], "effective_polar_frequency_per_cm": 298, "ions'_part_of_the_permittivity_33": {"linear": 19.5, "between fields of ±1 MV/cm": 19.5}, "with_the_ions_clamped": {"e33_C_per_m2": 0.49, "C33_GPa": 439}, "ions'_part_of_e33_C_per_m2": {"linear": -1.95, "between strains of ±0.5%": -1.95}}}, "tetragonal (P4₂/nmc)": {"mean_static_permittivity": {"r²SCAN+rVV10": 33.0, "r²SCAN": 32.4, "PBEsol": 33.9, "LDA": 34.9, "HSE06": 28.0}, "static_permittivity's_principal_values": {"r²SCAN+rVV10": [22.9, 34.3, 41.7], "r²SCAN": [23.4, 34.3, 39.5], "PBEsol": [25.3, 35.9, 40.4], "LDA": [23.4, 34.5, 46.9], "HSE06": [23.5, 29.2, 31.5]}, "mean_optical_permittivity": {"r²SCAN+rVV10": 4.56, "r²SCAN": 4.53, "PBEsol": 4.94, "LDA": 4.96, "HSE06": 4.27}, "Hill_bulk_and_shear_moduli_GPa": {"r²SCAN+rVV10": [220, 62]}, "gap_eV": {"r²SCAN+rVV10": 4.68, "r²SCAN": 4.7, "PBEsol": 4.14, "LDA": 4.14, "HSE06": 5.89}, "lattice_constants_A": {"r²SCAN+rVV10": [5.107, 5.003, 5.045], "r²SCAN": [5.124, 5.014, 5.057], "PBEsol": [5.103, 5.005, 5.044], "LDA": [5.053, 4.962, 5.001], "HSE06": [5.112, 5.019, 5.063]}, "share_of_Hf_and_Zr_with_eight_bonds_of_those_that_vacancies_allow": {"r²SCAN+rVV10": 0.71, "r²SCAN": 0.67, "PBEsol": 0.71, "LDA": 0.76, "HSE06": 0.57}, "what_explains_them_in_r²SCAN+rVV10": {"volume_per_cation_site_A3": 32.22, "density_g_per_cm3": 9.82, "by_element": {"Al": {"coordination": 4.2, "bond_A": 1.802, "bader_charge_e": 2.59, "mean_born_charge_e": 3.18, "shift_against_O_pm_per_MV_per_cm": 0.82}, "Hf": {"coordination": 6.7, "bond_A": 2.135, "bader_charge_e": 2.73, "mean_born_charge_e": 5.15, "shift_against_O_pm_per_MV_per_cm": 1.24}, "O": {"coordination": 3.1, "bond_A": 2.079, "bader_charge_e": -1.4, "mean_born_charge_e": -2.53}}, "largest_shear_stress_that_the_held_shape_leaves_GPa": 1.4, "anions'_mean_tetragonal_shift_along_a_b_c_A": [0.26, 0.01, 0.12], "vacancies'_and_guest_anions'_sites": [{"what": "anion vacancy", "bonded_sites": ["Hf", "Hf", "Hf", "Hf"], "nearest_dopant_A": 5.3, "nearest_vacancy_A": 5.6}, {"what": "anion vacancy", "bonded_sites": ["Al", "Hf", "Hf", "Hf"], "nearest_dopant_A": 2.0, "nearest_vacancy_A": 5.6}], "effective_polar_frequency_per_cm": 231, "ions'_part_of_the_permittivity_33": {"linear": 29.4, "between fields of ±1 MV/cm": 29.8}}}, "monoclinic (P2₁/c)": {"mean_static_permittivity": {"r²SCAN+rVV10": 16.5, "r²SCAN": 16.7, "PBEsol": 17.3, "LDA": 16.6, "HSE06": 16.1}, "static_permittivity's_principal_values": {"r²SCAN+rVV10": [14.2, 16.9, 18.3], "r²SCAN": [14.4, 17.0, 18.6], "PBEsol": [15.0, 17.9, 19.0], "LDA": [14.3, 17.2, 18.2], "HSE06": [14.1, 16.4, 17.8]}, "mean_optical_permittivity": {"r²SCAN+rVV10": 4.34, "r²SCAN": 4.31, "PBEsol": 4.69, "LDA": 4.71, "HSE06": 4.07}, "Hill_bulk_and_shear_moduli_GPa": {"r²SCAN+rVV10": [199, 90]}, "gap_eV": {"r²SCAN+rVV10": 4.63, "r²SCAN": 4.65, "PBEsol": 4.01, "LDA": 3.94, "HSE06": 5.79}, "lattice_constants_A": {"r²SCAN+rVV10": [5.284, 5.082, 5.108], "r²SCAN": [5.299, 5.096, 5.123], "PBEsol": [5.275, 5.083, 5.122], "LDA": [5.223, 5.038, 5.082], "HSE06": [5.299, 5.104, 5.125]}, "what_explains_them_in_r²SCAN+rVV10": {"angles_deg": [90.0, 90.0, 99.5], "volume_per_cation_site_A3": 33.83, "density_g_per_cm3": 9.354, "by_element": {"Al": {"coordination": 4.5, "bond_A": 1.847, "bader_charge_e": 2.59, "mean_born_charge_e": 3.23, "shift_against_O_pm_per_MV_per_cm": 0.6}, "Hf": {"coordination": 6.5, "bond_A": 2.114, "bader_charge_e": 2.72, "mean_born_charge_e": 5.02, "shift_against_O_pm_per_MV_per_cm": 0.51}, "O": {"coordination": 3.2, "bond_A": 2.075, "bader_charge_e": -1.39, "mean_born_charge_e": -2.48}}, "largest_shear_stress_that_the_held_shape_leaves_GPa": 1.5, "vacancies'_and_guest_anions'_sites": [{"what": "anion vacancy", "bonded_sites": ["Al", "Al", "Hf"], "nearest_dopant_A": 2.0, "nearest_vacancy_A": 2.8}, {"what": "anion vacancy", "bonded_sites": ["Al", "Al", "Hf"], "nearest_dopant_A": 2.0, "nearest_vacancy_A": 2.8}], "effective_polar_frequency_per_cm": 346, "ions'_part_of_the_permittivity_33": {"linear": 12.7, "between fields of ±1 MV/cm": 12.7}}}}, "changes": {"from": "HfO2 with Al on 12.5% of the cation sites and compensating vacancies on 3.12% of the O sites, stress-free", "the polar phase's mean static permittivity": {"r²SCAN+rVV10": -1.6, "r²SCAN": -1.3, "PBEsol": -1.4, "LDA": -1.5, "HSE06": -0.8, "methods_agree_on_the_sign": "yes"}, "the polar phase's e33, in C/m²": {"r²SCAN+rVV10": 0.99, "r²SCAN": 1.0, "PBEsol": 0.93, "LDA": 0.62, "HSE06": 0.73, "methods_agree_on_the_sign": "yes"}, "the polar phase's d33 with its plane clamped, in pm/V": {"r²SCAN+rVV10": 3.03, "r²SCAN": 3.36, "PBEsol": 2.99, "LDA": 1.71, "HSE06": 2.46, "methods_agree_on_the_sign": "yes"}, "the tetragonal phase's mean static permittivity": {"r²SCAN+rVV10": 0.9, "r²SCAN": 2.8, "PBEsol": 1.6, "LDA": 8.5, "HSE06": 0.2, "methods_agree_on_the_sign": "too close to tell", "note": "In at least one method the other case's tetragonal cell is far from its pure phase."}, "the monoclinic phase's mean static permittivity": {"r²SCAN+rVV10": -0.7, "r²SCAN": -1.2, "PBEsol": -0.8, "LDA": -0.6, "HSE06": -1.2, "methods_agree_on_the_sign": "yes"}}, "r²SCAN+rVV10_structure_of_the_polar_phase": {"cell_A": [[10.424, 0.0, 0.0], [0.0, 9.917, 0.0], [0.0, 0.0, 10.072]], "fractional_positions": {"Al": "0.9799 0.0194 0.9671; 0.9866 0.9839 0.5510; 0.7503 0.0066 0.1950; 0.2803 0.9984 0.2402", "Hf": "0.0184 0.7623 0.7694; 0.0152 0.7673 0.2514; 0.9842 0.4946 0.9970; 0.9878 0.4914 0.4988; 0.0194 0.2603 0.7430; 0.0284 0.2582 0.2363; 0.7655 0.9844 0.7542; 0.7355 0.7617 0.0123; 0.7220 0.7527 0.5069; 0.7642 0.4918 0.7460; 0.7707 0.4856 0.2533; 0.7371 0.2617 0.9945; 0.7417 0.2410 0.4952; 0.4820 0.9911 0.0051; 0.4736 0.9863 0.4978; 0.5160 0.7601 0.7588; 0.5131 0.7570 0.2513; 0.4832 0.4904 0.0014; 0.4856 0.4822 0.5017; 0.5170 0.2565 0.7458; 0.5205 0.2522 0.2475; 0.2672 0.9892 0.7589; 0.2322 0.7701 0.0182; 0.2232 0.7585 0.5076; 0.2647 0.4957 0.7488; 0.2690 0.4925 0.2558; 0.2358 0.2537 0.9958; 0.2291 0.2435 0.4935", "O": "0.8750 0.8651 0.9008; 0.8800 0.8452 0.6351; 0.8533 0.8598 0.1859; 0.9298 0.5917 0.8234; 0.8166 0.5839 0.5656; 0.9325 0.5892 0.3251; 0.8188 0.5914 0.0759; 0.8685 0.3552 0.8693; 0.8848 0.3510 0.6189; 0.8771 0.3351 0.3669; 0.8861 0.3536 0.1192; 0.9379 0.0865 0.8054; 0.8271 0.0723 0.5599; 0.8282 0.0851 0.0554; 0.6202 0.8959 0.8818; 0.6284 0.8941 0.6317; 0.6014 0.8757 0.3868; 0.6265 0.9034 0.1297; 0.6873 0.6625 0.8265; 0.5715 0.6518 0.5822; 0.6844 0.6538 0.3257; 0.5671 0.6628 0.0727; 0.6167 0.3942 0.8731; 0.6369 0.3872 0.6216; 0.6226 0.3819 0.3733; 0.6365 0.3967 0.1229; 0.6885 0.1610 0.8112; 0.5686 0.1548 0.5604; 0.7044 0.1389 0.3043; 0.5741 0.1602 0.0663; 0.3684 0.8535 0.8839; 0.3797 0.8490 0.6302; 0.3309 0.8754 0.3798; 0.3854 0.8599 0.1343; 0.4336 0.5884 0.8223; 0.3189 0.5913 0.5699; 0.4333 0.5901 0.3277; 0.3173 0.5932 0.0789; 0.3671 0.3556 0.8750; 0.3847 0.3545 0.6254; 0.3686 0.3496 0.3754; 0.3866 0.3534 0.1270; 0.4361 0.0887 0.8233; 0.3177 0.0899 0.5808; 0.4316 0.0870 0.3143; 0.3169 0.0893 0.0743; 0.1151 0.9095 0.9005; 0.1278 0.8969 0.6409; 0.0248 0.8823 0.4118; 0.1513 0.8902 0.1673; 0.1862 0.6675 0.8292; 0.0683 0.6493 0.5919; 0.1773 0.6561 0.3341; 0.0636 0.6667 0.0690; 0.1173 0.3995 0.8718; 0.1377 0.3861 0.6191; 0.1201 0.3881 0.3692; 0.1350 0.3910 0.1240; 0.1865 0.1637 0.8161; 0.0641 0.1478 0.5661; 0.1741 0.1372 0.3134; 0.0644 0.1530 0.0571"}}, "notes_on_the_results": {"doubts": ["In every method the tetragonal cell has distorted with the cell's own period, and only 57 to 76% of the Hf and Zr that could have eight bonds keep them. That can halve its permittivity."]}, "run_times": ["one phase's search with PET-MAD, and its r²SCAN+rVV10 relaxations in our DFT code, 6 runs (94 atoms): 688 to 2,846 s each on 8 vCPUs (AMD EPYC).", "r²SCAN+rVV10 relaxations and responses to fields and strains, for 3 phases, in our DFT code (94 atoms): 10,313 s on 16 vCPUs (Intel Xeon).", "the phases relaxed again in r²SCAN, in our DFT code, with steps from PET-MAD (94 atoms): 105 s on 8 vCPUs (AMD EPYC).", "r²SCAN relaxations and responses to fields and strains, for 3 phases, in our DFT code (94 atoms): 3,313 s on 16 vCPUs (AMD EPYC 9755).", "the phases relaxed again in PBEsol, in our DFT code, with steps from PET-MAD (94 atoms): 134 s on 8 vCPUs (AMD EPYC).", "PBEsol relaxations and responses to fields and strains, for 3 phases, in our DFT code (94 atoms): 2,030 s on 16 vCPUs (AMD EPYC 9755).", "the phases relaxed again in LDA, in our DFT code, with steps from PET-MAD (94 atoms): 122 s on 8 vCPUs (AMD EPYC).", "LDA relaxations and responses to fields and strains, for 3 phases, in our DFT code (94 atoms): 1,239 s on 16 vCPUs (AMD EPYC 9R45).", "HSE06 relaxations and responses to fields and strains, for 3 phases, in our DFT code (94 atoms): 504 s on one H100."]}